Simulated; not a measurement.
{"formula": "LaVI5O16", "space_group": "P2_1/c", "property": "relaxed structure and ground state", "method": {"name": "RPBE", "program": "dft", "in_general": "The crystal is relaxed with density functional theory in a plane-wave PAW code, using RPBE, a GGA functional, with spin. DFT starts from a learned potential's guess (PET-MAD or PET-OMat) where that lies near the starting structure, and from the starting structure too where the guess goes far. A few collinear magnetic orders are tried wherever a moment survives, and the relaxation keeps the starting symmetry unless such an order lowers it. All this is at 0 K, for perfectly ordered crystals, without zero-point energy, spin–orbit coupling, a Hubbard U or long-range dispersion forces."}, "caution": "Some of these results are doubtful; see the notes after them.", "values": {"volume_Å3_per_atom": 17.87, "density_g_per_cm3": 4.37, "formation_energy_eV_per_atom": -0.778, "band_gap_eV": 1.25, "least_direct_gap_eV": 1.25, "magnetic_order": "ferromagnetic", "net_spin_moment_μB_per_formula_unit": 1.0, "largest_atomic_spin_moment_μB": 0.66}, "structure": {"cell": {"a": 7.996, "b": 18.68, "c": 13.168, "beta": 123.31}, "sites": [["La", "4e", -0.0157, 0.2309, 0.2437], ["V", "4e", 0.5028, 0.5034, 0.7815], ["I", "4e", 0.0382, 0.5086, 0.2468], ["I", "4e", 0.1436, 0.6279, 0.5661], ["I", "4e", 0.2886, 0.3255, 0.0918], ["I", "4e", 0.3632, 0.663, 0.0689], ["I", "4e", 0.4537, 0.1218, 0.071], ["O", "4e", 0.0029, 0.0984, 0.2155], ["O", "4e", 0.0484, 0.1774, 0.4445], ["O", "4e", 0.0931, 0.0405, 0.881], ["O", "4e", 0.2002, 0.6658, 0.9032], ["O", "4e", 0.1961, 0.6936, 0.4828], ["O", "4e", 0.1988, 0.6841, 0.694], ["O", "4e", 0.2504, 0.1873, 0.9882], ["O", "4e", 0.225, 0.2125, 0.6952], ["O", "4e", 0.2812, 0.0759, 0.6141], ["O", "4e", 0.3012, 0.5209, 0.2912], ["O", "4e", 0.3289, 0.5648, 0.0812], ["O", "4e", 0.3313, 0.5169, 0.8083], ["O", "4e", 0.3675, 0.0839, 0.1656], ["O", "4e", 0.3556, 0.6846, 0.3185], ["O", "4e", 0.3828, 0.5777, 0.6359], ["O", "4e", 0.3907, 0.1712, 0.4091]], "relaxed_in": "RPBE", "starting_structure": "a measured one from the Crystallography Open Database", "before_relaxation": {"space_group": "P2_1/c", "cell": {"a": 7.562, "b": 18.102, "c": 12.624, "beta": 124.26}, "sites": [["La", "4e", 0.0119, 0.2338, 0.2602], ["V", "4e", 0.4961, 0.5013, 0.7682], ["I", "4e", 0.0297, 0.5051, 0.2408], ["I", "4e", 0.1288, 0.6293, 0.5518], ["I", "4e", 0.3129, 0.3264, 0.1024], ["I", "4e", 0.3457, 0.6629, 0.0658], ["I", "4e", 0.4579, 0.1247, 0.0631], ["O", "4e", 0.0091, 0.0928, 0.2105], ["O", "4e", 0.0487, 0.1763, 0.4525], ["O", "4e", 0.0943, 0.0515, 0.8741], ["O", "4e", 0.1725, 0.6612, 0.8931], ["O", "4e", 0.2021, 0.6964, 0.4763], ["O", "4e", 0.2177, 0.6822, 0.6935], ["O", "4e", 0.25, 0.1943, 0.9741], ["O", "4e", 0.267, 0.2214, 0.7094], ["O", "4e", 0.2819, 0.0786, 0.6346], ["O", "4e", 0.3116, 0.5223, 0.3], ["O", "4e", 0.318, 0.5646, 0.0859], ["O", "4e", 0.3306, 0.5186, 0.8061], ["O", "4e", 0.3479, 0.0881, 0.1507], ["O", "4e", 0.3518, 0.6863, 0.3128], ["O", "4e", 0.359, 0.57, 0.6107], ["O", "4e", 0.3959, 0.1667, 0.412]]}}, "measured": ["The calculation began from the structure of COD 7026263 (Sun et al., Dalton Transactions, 2010, doi:10.1039/c0dt00305k)."], "notes_on_the_results": {"notes": ["Relaxed LaVO(IO₃)₅: space group P2_1/c, 92 atoms in the primitive cell, 17.87 Å³ per atom, 4.37 g/cm³", "Neighbours: La has 9 O (7 at 2.52 to 2.60 and 2 at 2.96 to 3.12 Å). V has 6 O (1 at 1.61 and 5 at 2.01 to 2.29 Å) [VO₆ octahedron, uneven bonds, angles 75 to 105°]. I1, I2, I3, I4 and I5 have 3 O at 1.82 to 1.88 Å [IO₃ trigonal pyramid]. O1, O2, O4, O5, O6, O8 and O14 have 1 I at 1.82 to 1.84 Å and 1 La at 2.52 to 2.60 Å. O3 has 1 I at 1.82 Å. O7 and O16 have 1 I at 1.83 to 1.84 Å and 1 La at 2.96 to 3.12 Å. O9, O11, O13 and O15 have 1 I at 1.86 to 1.88 Å and 1 V at 2.01 to 2.12 Å (I–O–V 124 to 133°). O10 has 1 I at 1.86 Å and 1 V at 2.29 Å (I–O–V 139°). O12 has 1 V at 1.61 Å.", "DFT ends in this structure both from the starting structure and from a learned potential's guess.", "Formation energy: −0.778 eV per atom, from double hcp La (space group P6_3/mmc), bcc V (space group Im-3m), solid I₂ (space group Cmce) and O₂ molecules.", "Magnetism: undecided, since a doubled cell would be over our limit of 160 atoms, and so no order that alternates from cell to cell was tried. The results here are for the lowest order that was found without doubling the cell, which is ferromagnetic, with a net moment of 1.00 μB per formula unit (μ₀M = 0.028 T). There too, the lowest states are too close to rank with confidence. The moments within atomic spheres, whose radii are about 0.4 of each atom's shortest bond and so grow with it, are V 0.66, O12 −0.08 μB.", "This is the lowest state found from six collinear starts. With the full k-points, and relaxed only where that promised a gain, the best other state, in which the share of V–V pairs that are opposed is none at 5.78 Å and all at 9.37 Å, lies within 0.1 meV per V of it.", "Band gap (RPBE): 1.25 eV, direct, at the zone-boundary point k = (0.5, 0, 0). Both edges belong to the majority spin. The valence bands are as high at Γ, to within 0.01 eV. Here k is in the reciprocal axes of the conventional cell."]}, "run_times": {"this_calculation": ["The learned potential PET-OMat, first guess at the structure, which DFT may not use (92 atoms): 17 s on 4 vCPUs (Intel Xeon).", "RPBE single point, 11 runs (92 atoms): from 23 s (6 k-points, light settings) to 2.8 min (24 k-points, spin-polarised) on 16 vCPUs, summing to 13 min.", "RPBE relaxation, 4 runs (92 atoms, spin-polarised): from 65 s (12 k-points, 2 steps) to 5.6 min (18 k-points, 11 steps) on 16 vCPUs (Intel Xeon), summing to 12 min.", "RPBE single point with band energies, 2 runs (92 atoms, 24 k-points, spin-polarised): 3.5 min (bands at 15 k-points) and 3.9 min (bands at 33 k-points) on 16 vCPUs (Intel Xeon).", "Together these used 8.5 vCPU-hours."]}}